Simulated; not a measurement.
{"formula": "Sr3Ti2RuO9", "space_group": "P-3m1", "property": "relaxed structure and formation energy", "method": {"name": "r²SCAN", "program": "dft", "known_error": "On oxides and halides in our tests, it missed measured formation enthalpies by 0.07 eV per atom and volumes by 1% on average. Its competing phases and elements may have used one too. Put on one zero, their energies agreed within 0.13 meV per atom in nine of ten, but about one magnetic run in fifty ended in another state."}, "notes": ["A learned potential took the relaxation's first steps, and DFT finished it. No distortion of lower symmetry was looked for, except any that an order of spins or orbitals brings, so the crystal may be unstable against one.", "The hull is built from a list of measured and predicted phases of these elements, in the same method. Most of those were relaxed by a learned potential and then loosely by DFT, which in a few left the potential's cell as it was.", "In our tests the cohesive energies of 22 transition metals missed by 0.4 eV per atom on average, and a compound carries its elements' errors in proportion.", "The states at the Fermi level are averaged over about 0.1 eV.", "A label such as Sr1 counts that element's sites, in the structure's order.", "The formation energy is relative to fcc Sr (ferromagnetic in r²SCAN, unlike the real metal; the moments lower that metal by about 8 meV per Sr atom), ω-Ti (lower in r²SCAN than its usual form), hcp Ru and O₂ molecules.", "Our list of phases has no other structure of this formula, so none was compared.", "Without a U, r²SCAN can turn an insulating oxide or halide with moments into a metal.", "The calculation leaves out spin–orbit coupling, which is strong on Ru, and can change or remove the moments, and with them the order and any gap.", "r²SCAN can give a metal moments that are too large, or that the real one lacks, and can choose the wrong order."], "caution": "Some of these results are doubtful; see the notes after them.", "structure": {"cell": {"a": 5.531, "c": 6.78}, "sites": [["Sr", "1a", 0, 0, 0], ["Sr", "2d", "1/3", "2/3", 0.3327], ["Ti", "2d", "1/3", "2/3", 0.8341], ["Ru", "1b", 0, 0, 0.5], ["O", "3e", 0.5, 0, 0], ["O", "6i", 0.1675, 0.8325, 0.6678]], "relaxed_in": "r²SCAN", "before_relaxation": {"source": "a calculated one from the Alexandria database", "space_group": "P-3m1", "cell": {"a": 5.588, "c": 6.849}, "sites": [["Sr", "1a", 0, 0, 0], ["Sr", "2d", "1/3", "2/3", 0.3325], ["Ti", "2d", "1/3", "2/3", 0.8344], ["Ru", "1b", 0, 0, 0.5], ["O", "3e", 0.5, 0, 0], ["O", "6i", 0.1678, 0.8322, 0.6683]]}}, "values": {"formation_energy_eV_per_atom": -2.995, "energy_above_hull_meV_per_atom": 0, "cohesive_energy_eV_per_atom": 6.1, "band_gap_eV": 0.0, "states_at_fermi_level_per_eV_per_atom": 0.17, "unenhanced_sommerfeld_coefficient_mJ_per_K2_per_mol_of_atoms": 0.41, "density_g_per_cm3": 5.58, "volume_Å3_per_atom": 11.98, "magnetic_order": "ferromagnetic", "kind_of_order_is_decided_in_this_method": true, "net_moment_μB_per_formula_unit": 2.0, "dimensions_of_bonding": 3, "is_polar": false, "nearest_neighbours_Å": {"Ti–O": 1.95, "Ru–O": 1.97, "Sr–O": 2.76}, "neighbours": {"Sr1": "12 O at 2.77 Å [SrO₁₂ cuboctahedron]", "Sr2": "12 O (3 at 2.76 and 9 at 2.77 Å) [SrO₁₂ cuboctahedron]", "Ti": "6 O at 1.95 Å [TiO₆ octahedron]", "Ru": "6 O at 1.97 Å [RuO₆ octahedron]", "O1": "2 Ti at 1.95 Å (180° apart) and 4 Sr (2 at 2.76 and 2 at 2.77 Å)", "O2": "1 Ti at 1.95 Å, 1 Ru at 1.97 Å (Ti–O–Ru 180°) and 4 Sr at 2.77 Å"}, "shortest_distances_of_other_pairs_Å": {"Sr–Ti": 3.38, "Sr–Ru": 3.39, "Ti–Ti": 3.91, "Sr–Sr": 3.91, "Ti–Ru": 3.92}, "lowest_mixture_of_other_formulas": [{"formula": "Sr2TiRuO6", "space_group": "Fm-3m", "share_of_atoms": 0.667, "formation_energy_eV_per_atom": -2.766, "structure_is_from": "OQMD"}, {"formula": "SrTiO3", "space_group": "I4/mcm", "share_of_atoms": 0.333, "formation_energy_eV_per_atom": -3.454, "structure_is_from": "the Materials Project"}], "energy_above_that_mixture_meV_per_atom": 0}, "notes_on_the_results": {"notes": ["Through its 12 O, Sr1 shares faces with 6 Sr, 6 Ti and 2 Ru, and corners with 12 Sr. Through its 12 O, Sr2 shares faces with 6 Sr, 5 Ti and 3 Ru, and corners with 12 Sr. Through its 6 O, Ti shares faces with 8 Sr, and corners with 3 Ti (Ti–O–Ti 180°) and 3 Ru. Through its 6 O, Ru shares faces with 8 Sr, and corners with 6 Ti.", "The relaxed crystal is itself among the listed phases, one from Alexandria.", "The Ru ions lie on a symmetry axis and, by a rough count from the net moment, may have their d level partly filled. Uniform strains that split it led to no clearly lower state, but no run started from a Jahn–Teller distortion that alternates from ion to ion. So r²SCAN could have missed a gap that needs such a distortion, or an order of the orbitals or charges.", "Its Fermi level lies about 0.7 eV below a gap of about 0.8 eV, with 2 holes between them for every 15 atoms."]}, "run_times": {"relaxation_and_ground_state": ["The learned potential PET-MAD, first guess at the structure, which DFT may not use (15 atoms): 12 s on 4 vCPUs (AMD EPYC).", "r²SCAN single point, 7 runs (15 atoms): from 8 s (135 k-points, light settings) to 18 s (100 k-points, spin-polarised, light settings) on 4 vCPUs (AMD EPYC), summing to 93 s.", "r²SCAN single point, 9 runs (spin-polarised): from 12 s (30 atoms, 72 k-points, light settings) to 87 s (30 atoms, 432 k-points) on 16 vCPUs (AMD EPYC), summing to 5.2 min.", "r²SCAN relaxation, 3 runs (spin-polarised): from 17 s (15 atoms, 288 k-points, 5 steps) to 62 s (30 atoms, 120 k-points, 7 steps) on 16 vCPUs (AMD EPYC), summing to 2.2 min.", "r²SCAN single point with band energies, 2 runs (15 atoms, 864 k-points, spin-polarised): 24 s (bands at 28 k-points) and 30 s (bands at 131 k-points) on 16 vCPUs (AMD EPYC).", "Together these used 2.3 vCPU-hours."]}}